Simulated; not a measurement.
{"formula": "Tl6PaCl12", "space_group": "R-3", "property": "electric field gradients and quadrupole couplings", "method": {"name": "r²SCAN+rVV10", "program": "dft", "known_error": "In our tests on 74 crystals, none a known magnet or with a U, 83 quadrupole couplings lay typically 10% from the measured ones, but small ones can be far off, and in four salts with nearly degenerate d orbitals Fe's Mössbauer splittings were mostly 1.6 to 3 times too large."}, "notes": ["The gradients are for atoms at rest. Vzz is the tensor's principal value of largest size. A coupling is the size of eQVzz/h, for the isotope's tabulated quadrupole moment Q (Stone, IAEA, INDC(NDS)-0833, 2021). A site's number counts its element's sites in the structure's order.", "Spin–orbit coupling is left out, which can move the gradients at and beside Tl and Pa. In our tests it moved some heavy elements' by next to nothing, and Bi's in Bi₂Se₃ by over half.", "We haven't compared a gradient at Tl with measurement, so the known error doesn't cover it.", "The gradients are those of the magnetic state, whose order, uneven filling of the orbitals or slight distortion can give a site a gradient or an asymmetry that the structure's symmetry forbids. Where it makes a site's atoms differ, the largest is given. An NQR line leaves out the hyperfine field of that order, which would split it.", "The remaining notes are on the crystal's structure and ground state.", "Few compounds of Pa have been made, so a missing competing phase is likelier than usual.", "Without a U, r²SCAN+rVV10 can turn an insulating oxide or halide with moments into a metal.", "r²SCAN+rVV10 can give a metal moments that are too large, or that the real one lacks, and can choose the wrong order."], "caution": "Some of these results are doubtful; see the notes after them.", "values": {"sites": {"Tl": {"Vzz_1e21_V_per_m2": 9.31, "asymmetry": 0.41}, "Pa": {"Vzz_1e21_V_per_m2": null}, "Cl1": {"Vzz_1e21_V_per_m2": 5.24, "asymmetry": 0.47, "Vzz_axis": "at right angles to c (towards a neighbouring Tl)", "isotope": "35Cl", "quadrupole_coupling_size_MHz": 10.3, "highest_NQR_line_MHz": 5.36}, "Cl2": {"Vzz_1e21_V_per_m2": 3.82, "asymmetry": 0.14, "Vzz_axis": "towards a neighbouring Pa", "isotope": "35Cl", "quadrupole_coupling_size_MHz": 7.55, "highest_NQR_line_MHz": 3.79}}}, "structure": {"cell": {"a": 13.207, "c": 12.171}, "sites": [["Tl", "18f", 0.0375, 0.2605, 0.6203], ["Pa", "3a", 0, 0, 0], ["Cl", "18f", 0.0333, 0.2066, 0.3791], ["Cl", "18f", 0.0676, 0.1826, 0.8816]], "relaxed_in": "r²SCAN+rVV10", "starting_structure": "a calculated one from the Alexandria database"}, "ground_state": {"method": "r²SCAN+rVV10", "program": "dft", "energy_above_hull_meV_per_atom": 89, "magnetic_order": "ferromagnetic", "kind_of_order_is_decided_in_this_method": false}, "notes_on_the_results": {"notes": ["In 10²¹ V/m², Vzz comes out as +6.94 (asymmetry 0.00) at Pa. That isn't given as a value, since the f shell may be partly filled, and this calculation can't be relied on for which of its orbitals are filled.", "By Löwdin's projections, Cl1's p orbital along the axis of Vzz holds 1.73 electrons, and the two across it 1.83 each on average; Cl2's p orbital along the axis of Vzz holds 1.68 electrons, and the two across it 1.78 each on average. These counts move charge from anions to cations, so they compare only between sites with like neighbours, and to about 0.03 electron. In our tests an imbalance of under 0.2 electron followed the gradient poorly.", "At Tl, a coarser mesh of k-points may change the gradient by up to a quarter, or by 0.04 × 10²¹ V/m² where it is small.", "The remaining notes are on the crystal's structure and ground state.", "The magnetic order is undecided, since the lowest states are too close to rank with confidence.", "The ground state's Fermi level lies less than 0.1 eV below a gap of about 1.1 eV, with 1 hole between them for every 19 atoms."]}, "run_times": {"this_property": ["r²SCAN+rVV10 single point with electric field gradients, 2 runs (19 atoms, spin-polarised): 84 s (160 k-points) and 99 s (325 k-points) on 16 vCPUs (Intel Xeon).", "r²SCAN+rVV10 single point (19 atoms, 160 k-points, spin-polarised): 81 s on 16 vCPUs (Intel Xeon).", "Together these used 70 vCPU-minutes."]}}